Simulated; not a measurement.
{"formula": "Hf3TiZn4", "space_group": "P4/mmm", "property": "plasma frequency and Fermi velocity", "method": {"name": "r²SCAN", "program": "The DFT code and BoltzTraP2 26.3.1", "known_error": "In our tests on 28 metals, its plasma frequencies missed the measured ones by 13% in the median and were mostly too high, most of all in the magnets Fe and FeSn, at 1.7 and 2.6 times the measured."}, "notes": ["BoltzTraP2 interpolated the bands from 2260 irreducible k-points. The sums over the Fermi surface are at 300 K, without spin–orbit coupling. The plasma frequency is Drude's, unscreened. All electrons are taken to have one mean free path λ, which isn't calculated. Correlations that make electrons heavier are left out.", "These are the figures of the magnetic order that is given, and can change much with that order."], "caution": "The crystal's structure or ground state is in some doubt; see the notes after the results.", "values": {"plasma_frequency_eV": 2.1, "rms_fermi_velocity_1e5_m_per_s": 3.51, "resistivity_times_mean_free_path_1e-16_ohm_m2": 41.7, "lowest_plasma_frequency_eV": 1.92, "highest_plasma_frequency_eV": 2.19, "resistivity_times_mean_free_path_along_best_axis_1e-16_ohm_m2": 39.7, "resistivity_times_mean_free_path_along_worst_axis_1e-16_ohm_m2": 46.3}, "structure": {"cell": {"a": 3.239, "c": 12.986}, "sites": [["Hf", "1a", 0, 0, 0], ["Hf", "2g", 0, 0, 0.2567], ["Ti", "1b", 0, 0, 0.5], ["Zn", "2h", 0.5, 0.5, 0.1286], ["Zn", "2h", 0.5, 0.5, 0.3875]], "relaxed_in": "r²SCAN", "starting_structure": "a calculated one from the Alexandria database"}, "ground_state": {"method": "r²SCAN", "program": "dft", "energy_above_hull_meV_per_atom": 20, "magnetic_order": "antiferromagnetic", "kind_of_order_is_decided_in_this_method": false}, "notes_on_the_results": {"notes": ["The plasma frequency is 2.19 eV in the ab plane and 1.92 along c, with a root mean square of 2.10. On their own k-mesh, these sums have 0.23 states per eV and atom at the Fermi level.", "The resistivity times λ is 39.7 × 10⁻¹⁶ Ω m² in the ab plane and 46.3 along c, with a harmonic mean of 41.7.", "The remaining notes are on the crystal's structure and ground state.", "The magnetic order is undecided, since the lowest states are too close to rank with confidence. Only some starts reach its moments, and DFT often gives such a metal moments that the real one lacks, so this one's may not be real."]}, "run_times": {"this_property": ["r²SCAN single point with band energies, 12 runs (16 atoms, 392 k-points, spin-polarised): from 49 s (bands at 67 k-points) to 2.6 min (bands at 753 k-points) on 16 vCPUs (AMD EPYC), summing to 24 min.", "BoltzTraP2, band interpolation and Boltzmann transport, 5 runs (16 atoms, 20 bands): from 4 s (67 irreducible k-points) to 32 s (2,260 irreducible k-points) on 4 vCPUs (Intel Xeon), summing to 65 s.", "Together these used 6.4 vCPU-hours."]}}